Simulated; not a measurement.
{"formula": "NiSbSe", "space_group": "Pmn2_1", "property": "Mössbauer parameters", "of": {"nucleus": "121Sb"}, "method": {"name": "r²SCAN", "program": "dft", "known_error": "In our tests its isomer shifts missed 16 measured ones by 0.5 mm/s on average, and its quadrupole couplings missed 83 measured ones of various elements, three of them Sb's, by 10% in the median."}, "notes": ["The parameters are for atoms at rest. Velocities are for the γ ray of 37.13 keV. The coupling is eQVzz, for the ground level's tabulated quadrupole moment Q of −543 mb (Stone, IAEA, INDC(NDS)-0833, 2021).", "The hyperfine field rests on the calculated magnetic order, leaves out its orbital and dipolar parts, and isn't given as a value. At Sb in Pd₂MnSb it was 15% too large (Phys. Rev. C 13, OSTI 7362589).", "The isomer shift is against InSb, from the density at the nucleus by a straight line that is fitted to the measured shifts of 16 sites. In our tests that line put InSb itself at +0.47 mm/s, and not at zero. How well it ranks similar crystals hasn't been tested.", "Spin–orbit coupling is left out, which can move the gradients at and beside Sb. In our tests it moved some heavy elements' by next to nothing, and Bi's in Bi₂Se₃ by over half.", "The gradients are those of the magnetic state, whose order, uneven filling of the orbitals or slight distortion can give a site a gradient or an asymmetry that the structure's symmetry forbids."], "caution": "The crystal's structure or ground state is in some doubt; see the notes after the results.", "values": {"sites": {"Sb": {"isomer_shift_mm_per_s": -2.12, "quadrupole_coupling_mm_per_s": -12.44, "Vzz_1e21_V_per_m2": 28.4, "asymmetry": 0.16, "Vzz_axis": "towards a neighbouring Se", "contact_hyperfine_field_T": null}}}, "structure": {"cell": {"a": 3.799, "b": 5.078, "c": 6.083}, "sites": [["Ni", "2a", 0, 0.2354, 0], ["Sb", "2a", 0, 0.4673, 0.3699], ["Se", "2a", 0, 0.0397, 0.6338]], "relaxed_in": "r²SCAN", "starting_structure": "a calculated one from the Alexandria database"}, "ground_state": {"method": "r²SCAN", "program": "dft", "energy_above_hull_meV_per_atom": 0, "magnetic_order": "ferromagnetic", "kind_of_order_is_decided_in_this_method": false}, "notes_on_the_results": {"notes": ["At Sb the calculation gives a contact hyperfine field of +34.9 T, counted as positive along the crystal's net spin moment.", "By Löwdin's projections, Sb's valence shell holds 1.80 s and 3.12 p electrons, of which the p orbital along the axis of Vzz holds 0.85 electrons, and the two across it 1.14 each on average. These counts move charge from anions to cations, so they compare only between sites with like neighbours, and to about 0.03 electron. In our tests such counts followed large changes of a gradient, but not always those of about 10%. In a few test crystals an s electron was worth about −19 mm/s of shift, and a p electron +1.", "The remaining notes are on the crystal's structure and ground state.", "The magnetic order is undecided, since the lowest states are too close to rank with confidence. DFT often gives a metal weak moments that the real one lacks, so this one's may not be real."]}, "run_times": {"this_property": ["r²SCAN single point with electric field gradients, 2 runs (6 atoms, spin-polarised): 1.7 min (1,512 k-points) and 3.1 min (3,360 k-points) on 16 vCPUs (AMD EPYC).", "r²SCAN single point (6 atoms, 756 k-points, spin-polarised): 3.2 min on 4 vCPUs (AMD EPYC).", "Together these used 90 vCPU-minutes."]}}